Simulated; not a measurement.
{"formula": "Rh4Zn3Sn", "space_group": "R-3m", "property": "electric field gradients and quadrupole couplings", "method": {"name": "r²SCAN", "program": "dft", "known_error": "In our tests on 74 crystals, 83 quadrupole couplings of various elements lay typically 10% from the measured ones, and within 25% four times in five, though small ones can be far off."}, "notes": ["The gradients are for atoms at rest. Vzz is the tensor's principal value of largest size. A coupling is the size of eQVzz/h, for the isotope's tabulated quadrupole moment Q (Stone, IAEA, INDC(NDS)-0833, 2021). A site's number counts its element's sites in the structure's order.", "Spin–orbit coupling is left out, which can move the gradients at and beside Sn. In our tests it moved some heavy elements' by next to nothing, and Bi's in Bi₂Se₃ by over half."], "caution": "Some of these results are doubtful; see the notes after them.", "values": {"sites": {"Rh1": {"Vzz_1e21_V_per_m2": -1.31, "asymmetry": 0.0}, "Rh2": {"Vzz_1e21_V_per_m2": 1.22, "asymmetry": 0.0}, "Zn1": {"Vzz_1e21_V_per_m2": -0.25, "asymmetry": 0.0, "Vzz_axis": "along c (towards a neighbouring Rh)", "isotope": "67Zn", "quadrupole_coupling_size_MHz": 0.73, "highest_NQR_line_MHz": 0.219}, "Zn2": {"Vzz_1e21_V_per_m2": 0.52, "asymmetry": 0.0, "Vzz_axis": "along c (towards a neighbouring Rh)", "isotope": "67Zn", "quadrupole_coupling_size_MHz": 1.53, "highest_NQR_line_MHz": 0.458}, "Sn": {"Vzz_1e21_V_per_m2": 0.1, "asymmetry": 0.0}}}, "structure": {"cell": {"a": 4.303, "c": 21.122}, "sites": [["Rh", "6c", 0, 0, 0.124], ["Rh", "6c", 0, 0, 0.3746], ["Zn", "3a", 0, 0, 0], ["Zn", "6c", 0, 0, 0.2541], ["Sn", "3b", 0, 0, 0.5]], "relaxed_in": "r²SCAN", "starting_structure": "a calculated one from the Alexandria database"}, "ground_state": {"method": "r²SCAN", "program": "dft", "energy_above_hull_meV_per_atom": 0, "magnetic_order": "none"}, "notes_on_the_results": {"notes": ["At Rh1, Rh2 and Sn, a coarser mesh of k-points may change the gradient by up to a quarter, or by 0.04 × 10²¹ V/m² where it is small."]}, "run_times": {"this_property": ["r²SCAN single point with electric field gradients (8 atoms, 4,000 k-points): 20 s on 16 vCPUs (AMD EPYC).", "r²SCAN single point with electric field gradients (8 atoms, 1,728 k-points): 35 s on 4 vCPUs (AMD EPYC).", "Together these used 7.7 vCPU-minutes."]}}